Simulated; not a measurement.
{"subject": "A step of wet etching: the Si–B bond of SiH₂(OH)–BH₃⁻, attacked in water by F⁻, with 3 further water molecules", "context": "The cluster is a free molecule that stands for one site of boron-doped silicon, with no lattice to hold it. The etchant is met in ammonium fluoride and buffered HF. Clusters and etchants are crossed systematically, so this needn't be a workable etch, and one step's rate isn't a film's etch rate.", "cluster_smiles": "O[SiH2:1][BH3-:2]", "etchant_smiles": "[F-:3]", "numbered_atoms": "1 is the centre, 2 leaves it, and 3 or an atom like it attacks. Protons on N, O, S and halogens are free to move, so the names are of the starting forms.", "total_charge": -2, "method": {"search": "A learned potential (OrbMol-v2), with a correction for the solvent that we fitted to DFT, searched at random for the complexes, intermediates and saddles, with protons passing directly or by way of the other molecules. It kept only paths on which the named etchant breaks the named bond, though a water may bind the centre too, and which leave the cluster's other bonds whole. So an attack by another of the molecules, on another bond or on a capping group may be faster. Most of that search ran on a quicker network that we taught to copy the potential, which then refined the lowest. All structures are closed shells, so no path by way of radicals, or of the solid's own electrons and holes, was searched.", "structures_and_vibrations": "B3LYP-D4 in PySCF, in a C-PCM continuum of water with SMD's radii (but at least 2 Å for metals), then converged the lowest candidates, followed each saddle downhill to both its ends by relaxations in short steps, and gave the vibrations, by differences of its forces. Its basis is def2-SVP on H to F, and def2-TZVP on heavier atoms without the main groups' f functions, with diffuse functions on N, chalcogens and halogens. Every structure, vibration and energy here is from DFT or beyond. ", "energies": "Final energies are single points by PySCF, in the def2-TZVPD basis with density fitting, in SMD's continuum of water at 25 °C, with SMD18's radii for Br and I and at least 2 Å for each metal. Elements past Kr have def2's scalar-relativistic core potentials, and there is no other relativity, no spin–orbit coupling and no counterpoise correction. The second continuum is C-PCM, with 1.2 times the van der Waals radii (1.32 Å for H, and at least 2.4 Å for metals) and no surface tensions. The values in a vacuum are on the same structures. There most ions with two or more negative charges don't bind their last electrons, which only the basis holds in. CCSD(T) is a composite estimate of its basis limit in a vacuum, with ωB97M-V's solvation energy added: Hartree–Fock in quadruple zeta, MP2's correlation extrapolated from triple and quadruple zeta (both by PySCF), and Psi4's DLPNO-CCSD(T) less its local MP2 in triple zeta, with its normal cut-offs, but for a tight one on pairs and looser ones on triples. The bases are jun-cc-pV(n+d)Z for H, B to F and Al to Cl, cc-pwCVnZ for the d block, and aug-cc-pwCVnZ less its highest diffuse shell for the heavier p block, with core potentials from Cu on. The d block's outer cores and the heavier p block's d shells are correlated, and other cores are frozen. On 14 small reactions of ours, the local approximation was 0.014 eV (0.6% of their mean size) from canonical CCSD(T) on average, and at most 0.04 eV (3%), and bound every complex a little too weakly.", "charges_and_bond_orders": "Charges, Wiberg's bond orders (both in intrinsic atomic orbitals) and frontier levels are ωB97M-V's in SMD. Atoms are numbered by their lines in that point's own structure, and angles are in degrees.", "free_energies": "A free energy adds to each method's energy the zero-point and thermal terms of a rigid rotor and harmonic oscillator, with Grimme's free-rotor entropy for soft modes, at 1 mol/L. Each state is the lowest arrangement that was found for it, with no symmetry number or entropy of conformers, so values are for one bond. Changes of conformer and of hydrogen bonds, the moves of protons away from an intermediate's centre or within the reactants' and products' complexes, and a metal's uptake of water are all taken to be fast.", "barriers_and_rates": "The barrier is the largest rise in free energy along the path, from the separate reactants, their complex, or any intermediate that is reached before that rise's top. B3LYP-D4, with estimated thermal terms, judges which minima off the path are so reached. But where such a minimum seemed deep enough to raise the barrier, and its way in lay within about 30 kJ/mol of that top, ωB97M-V at 25 °C settles it for all methods. Every method's barrier is along the path that is lowest by ωB97M-V, which needn't be its own lowest. Rates are Eyring's, with no tunnelling or recrossing. The continuum is that of pure water at 25 °C at every temperature, which is a rough stand-in for a hot or concentrated bath, and its own entropy is counted in the energy. Bringing molecules together costs a gas's entropy here, so a barrier from the separate reactants probably grows too fast with temperature, by roughly 15 kJ/mol in 100 K, and these rates give no reliable activation energy."}, "known_errors": "These calculations missed their check against measurements, in every method. On 31 measured rates of molecules in water, ωB97M-V's barriers are 13 kJ/mol (17%) off on average, which is over a hundredfold in rate. It orders 49 of 53 clearly different pairs of molecules' rates rightly, but its differences are about as far off as the measured ones are large. Against 19 etch rates of Si, Ge and their compounds, each taken as one site's barrier, it's 27 kJ/mol (30%) off, and orders only 16 of 21 clear pairs rightly, so it doesn't predict selectivities. Its 22 activation energies are 30 kJ/mol (51%) too low on average. No molecule tested an oxidation, fluoride's attack on Si, or any bond of Si or Ge but Si–O, and nothing tested HfO₂, ZrO₂, a low-k film or any III–V compound but AlN. In our own tests, three new searches in place of the one, with an earlier and less thorough way of following them up, moved 102 barriers by 4 kJ/mol (6%) on average, 13 of them by over 10, and by at most 26. Converging and vibrating the structures again in a triple-zeta basis on every atom moved 21 smaller cases' barriers by 1.2 kJ/mol (1.4%) on average, and by at most 4. The forces leave out the grid's response. Adding it, on a finer grid, moved 34 structures' free energies by 0.3 kJ/mol on average (0.4% of a typical barrier), and by at most 3.", "separate_reactants": {"about": "The zero of every level is the cluster alone at 1 mol/L, and the etchant together with its waters at 1 mol/L, each in the continuum.", "cluster": {"centre": "Si2", "centre's_charge": 0.96, "centre's_neighbours": [{"atoms": "Si2–B1", "group": "BH₃, which leaves", "length_ang": 1.992, "bond_order": 1.02, "charge": -0.78}, {"atoms": "Si2–O3", "group": "OH", "length_ang": 1.71, "bond_order": 0.7, "charge": -0.94, "hydrogen_bonds_accepted": 0, "angle_from_the_leaving_atom": 115}, {"atoms": "Si2–H7", "group": "H", "length_ang": 1.504, "bond_order": 0.9, "charge": -0.21, "angle_from_the_leaving_atom": 117}, {"atoms": "Si2–H8", "group": "H", "length_ang": 1.509, "bond_order": 0.88, "charge": -0.23, "angle_from_the_leaving_atom": 115}], "highest_filled_eV": -8.628, "lowest_empty_eV": 1.025}, "etchant_with_its_waters": {"molecules": "F⁻ + 3 H₂O", "highest_filled_eV": -11.043, "imaginary_modes_counted_as_real_per_cm": ["44i"]}}, "mechanism": "direct: no adduct of the new group was found to lie on the path", "lowest_path_found": [{"point": "the reactants' complex", "molecules": "BSiH₆O⁻ + F⁻ + 3 H₂O", "free_energy_at_25_C_kJ_per_mol": {"ωB97M-V": 24.6, "PBE0-D3(BJ)": 22.8, "r²SCAN-D4": 19.0, "LC-ωPBE-D3(BJ)": 28.5, "CCSD(T)": 25.5, "ωB97M-V in C-PCM": 26.8}, "energy_without_thermal_terms_by_ωB97M-V_kJ_per_mol": -37.8, "centre": "Si2", "centre's_charge": 0.95, "centre's_neighbours": [{"atoms": "Si2–B3", "group": "BH₃, which leaves", "length_ang": 1.999, "bond_order": 1.01, "charge": -0.77}, {"atoms": "Si2–O1", "group": "OH", "length_ang": 1.691, "bond_order": 0.73, "charge": -0.96, "hydrogen_bonds_accepted": 0, "angle_from_the_leaving_atom": 119}, {"atoms": "Si2–H9", "group": "H", "length_ang": 1.512, "bond_order": 0.88, "charge": -0.23, "angle_from_the_leaving_atom": 113}, {"atoms": "Si2–H10", "group": "H", "length_ang": 1.506, "bond_order": 0.9, "charge": -0.21, "angle_from_the_leaving_atom": 114}], "imaginary_modes_counted_as_real_per_cm": ["42i"]}, {"point": "saddle 1", "what": "Between the two ends of its descents, H8 moves from F4 to B3.", "unstable_mode_per_cm": "575i", "that_mode_mostly_changes": ["F4–H8", "B3–H8"], "free_energy_at_25_C_kJ_per_mol": {"ωB97M-V": 158.0, "PBE0-D3(BJ)": 146.7, "r²SCAN-D4": 132.0, "LC-ωPBE-D3(BJ)": 157.3, "CCSD(T)": 161.7, "ωB97M-V in C-PCM": 159.3}, "energy_without_thermal_terms_by_ωB97M-V_kJ_per_mol": 94.3, "centre": "Si2", "centre's_charge": 1.0, "centre's_neighbours": [{"atoms": "Si2–B3", "group": "BH₃, which leaves", "length_ang": 2.021, "bond_order": 0.91, "charge": -0.63}, {"atoms": "Si2–O1", "group": "O", "length_ang": 1.625, "bond_order": 0.9, "charge": -1.1, "hydrogen_bonds_accepted": 2, "angle_from_the_leaving_atom": 119}, {"atoms": "Si2–H9", "group": "H", "length_ang": 1.511, "bond_order": 0.85, "charge": -0.25, "angle_from_the_leaving_atom": 111}, {"atoms": "Si2–H10", "group": "H", "length_ang": 1.514, "bond_order": 0.85, "charge": -0.23, "angle_from_the_leaving_atom": 103}], "other_changing_bonds": [{"atoms": "B3–H8", "length_ang": 1.495, "bond_order": 0.34}, {"atoms": "F4–H8", "length_ang": 1.483, "bond_order": 0.16}]}, {"point": "intermediate 1", "what": "an intermediate with the bond whole", "molecules": "BSiH₆O⁻ + F⁻ + 3 H₂O", "free_energy_at_25_C_kJ_per_mol": {"ωB97M-V": 74.6, "PBE0-D3(BJ)": 79.9, "r²SCAN-D4": 64.0, "LC-ωPBE-D3(BJ)": 84.2, "CCSD(T)": 74.3, "ωB97M-V in C-PCM": 76.7}, "energy_without_thermal_terms_by_ωB97M-V_kJ_per_mol": 8.4, "centre": "Si2", "centre's_charge": 1.24, "centre's_neighbours": [{"atoms": "Si2–B3", "group": "BH₄, which leaves", "length_ang": 2.456, "bond_order": 0.24, "charge": -0.34}, {"atoms": "Si2–O1", "group": "O", "length_ang": 1.581, "bond_order": 1.05, "charge": -1.1, "hydrogen_bonds_accepted": 2, "angle_from_the_leaving_atom": 127}, {"atoms": "Si2–H9", "group": "H", "length_ang": 1.48, "bond_order": 0.86, "charge": -0.2, "angle_from_the_leaving_atom": 91}, {"atoms": "Si2–H10", "group": "H", "length_ang": 1.481, "bond_order": 0.86, "charge": -0.2, "angle_from_the_leaving_atom": 91}]}, {"point": "saddle 2", "what": "Between the two ends of its descents, Si2–F4 forms and Si2–B3 breaks.", "unstable_mode_per_cm": "68i", "that_mode_mostly_changes": ["Si2–F4"], "free_energy_at_25_C_kJ_per_mol": {"ωB97M-V": 90.4, "PBE0-D3(BJ)": 97.5, "r²SCAN-D4": 80.6, "LC-ωPBE-D3(BJ)": 101.8, "CCSD(T)": 92.8, "ωB97M-V in C-PCM": 89.9}, "energy_without_thermal_terms_by_ωB97M-V_kJ_per_mol": 20.1, "centre": "Si2", "centre's_charge": 1.24, "centre's_neighbours": [{"atoms": "Si2–B3", "group": "BH₄, which leaves", "length_ang": 2.526, "bond_order": 0.22, "charge": -0.34}, {"atoms": "Si2–O1", "group": "O", "length_ang": 1.585, "bond_order": 1.03, "charge": -1.09, "hydrogen_bonds_accepted": 2, "angle_from_the_leaving_atom": 124}, {"atoms": "Si2–F4", "group": "F", "length_ang": 2.905, "bond_order": 0.07, "charge": -0.76, "hydrogen_bonds_accepted": 2, "angle_from_the_leaving_atom": 146}, {"atoms": "Si2–H9", "group": "H", "length_ang": 1.475, "bond_order": 0.86, "charge": -0.2, "angle_from_the_leaving_atom": 89}, {"atoms": "Si2–H10", "group": "H", "length_ang": 1.475, "bond_order": 0.87, "charge": -0.19, "angle_from_the_leaving_atom": 89}]}, {"point": "the products' complex", "molecules": "SiH₂OF⁻ + BH₄⁻ + 3 H₂O", "free_energy_at_25_C_kJ_per_mol": {"ωB97M-V": -57.8, "PBE0-D3(BJ)": -45.5, "r²SCAN-D4": -62.2, "LC-ωPBE-D3(BJ)": -41.3, "CCSD(T)": -60.1, "ωB97M-V in C-PCM": -59.4}, "energy_without_thermal_terms_by_ωB97M-V_kJ_per_mol": -119.1, "centre": "Si2", "centre's_charge": 1.42, "centre's_neighbours": [{"atoms": "Si2–B3", "group": "BH₄, which leaves", "length_ang": 6.032, "bond_order": 0, "charge": -0.57}, {"atoms": "Si2–O1", "group": "O", "length_ang": 1.583, "bond_order": 0.99, "charge": -1.05, "hydrogen_bonds_accepted": 3}, {"atoms": "Si2–F4", "group": "F", "length_ang": 1.649, "bond_order": 0.57, "charge": -0.62, "hydrogen_bonds_accepted": 0}, {"atoms": "Si2–H9", "group": "H", "length_ang": 1.488, "bond_order": 0.84, "charge": -0.24}, {"atoms": "Si2–H10", "group": "H", "length_ang": 1.488, "bond_order": 0.84, "charge": -0.24}], "imaginary_modes_counted_as_real_per_cm": ["45i"]}], "barrier": {"at_25_C_kJ_per_mol": {"ωB97M-V": 158.0, "PBE0-D3(BJ)": 146.7, "r²SCAN-D4": 132.0, "LC-ωPBE-D3(BJ)": 157.3, "CCSD(T)": 161.7, "ωB97M-V in C-PCM": 159.3}, "range_over_the_methods_kJ_per_mol": 29.7, "that_range_as_percent_of_ωB97M-V's_barrier": 19, "by_ωB97M-V_it_runs": "from the separate reactants to saddle 1", "its_parts_by_ωB97M-V_kJ_per_mol": {"energy_in_a_vacuum": 351.6, "the_continuum": -257.3, "zero_point_energy": 4.5, "thermal_enthalpy": -6.9, "minus_T_times_entropy": 66.2}, "the_same_rise_by_the_structures'_B3LYP-D4_kJ_per_mol": 144.1}, "rates": [{"celsius": 25, "barrier_by_ωB97M-V_kJ_per_mol": 158.0, "log10_of_the_rate_per_second_with_1_mol_per_L_of_etchant": {"ωB97M-V": -14.9, "PBE0-D3(BJ)": -12.9, "r²SCAN-D4": -10.3, "LC-ωPBE-D3(BJ)": -14.8, "CCSD(T)": -15.5, "ωB97M-V in C-PCM": -15.1}, "log10_of_the_dilute_rate_constant_from_the_separate_reactants_by_ωB97M-V_L_per_mol_s": -14.9}, {"celsius": 80, "barrier_by_ωB97M-V_kJ_per_mol": 169.6, "log10_of_the_rate_per_second_with_1_mol_per_L_of_etchant": {"ωB97M-V": -12.2, "PBE0-D3(BJ)": -10.6, "r²SCAN-D4": -8.4, "LC-ωPBE-D3(BJ)": -12.1, "CCSD(T)": -12.8, "ωB97M-V in C-PCM": -12.4}}], "net_reaction": {"about": "That bond's reaction with the neutral reagent, between separate molecules in the continuum with no explicit water, each at 1 mol/L but for water, which is pure. Against eight measured equilibria, ωB97M-V's net reactions are 28 kJ/mol (109%) too favourable for the four in which HF replaces a borate's OH, and 6 (47%) off on average for the rest. Against the NBS tables (Wagman et al., J. Phys. Chem. Ref. Data 11, Suppl. 2, 1982), ωB97M-V in SMD hydrates a lone HF 14 kJ/mol (43%) too weakly, and a water 4 kJ/mol (16%) too strongly, which by itself makes the side with HF too high.", "smiles": "F + [BH3-][SiH2]O >> O[SiH2]F + [BH4-]", "free_energy_at_25_C_kJ_per_mol": {"ωB97M-V": -135.4, "PBE0-D3(BJ)": -119.8, "r²SCAN-D4": -135.1, "LC-ωPBE-D3(BJ)": -126.3, "CCSD(T)": -134.0, "ωB97M-V in C-PCM": -132.2}, "energy_without_thermal_terms_by_ωB97M-V_kJ_per_mol": -133.1}, "starts_in_the_search": 8756, "doubts": ["With a charge of -2, the continuum's errors are likely to be much larger than usual."], "series": ["SiH₂(OH) bound to a dopant, in which what changes is the group that leaves", "SiH₂(OH)–BH₃⁻ with each etchant"], "structures_ang": {"the separate cluster": ["B 1.036 -0.661 -0.185", "Si -0.645 0.398 -0.329", "O -1.423 0.702 1.164", "H 1.518 -0.784 -1.320", "H 0.787 -1.776 0.290", "H 1.832 -0.053 0.545", "H -1.763 -0.203 -1.136", "H -0.500 1.759 -0.964", "H -0.841 0.617 1.934"], "the reactants' complex": ["O 0.829 0.921 -1.131", "Si -0.787 1.148 -1.573", "B -2.120 -0.262 -1.091", "F 1.376 -0.387 1.101", "O -0.816 0.568 2.207", "O 3.822 0.192 1.786", "O 0.141 -2.492 0.069", "H 1.007 0.433 -0.288", "H -1.166 2.521 -1.065", "H -0.668 1.387 -3.055", "H -2.306 -0.343 0.130", "H -3.183 0.075 -1.632", "H -1.779 -1.366 -1.538", "H 0.042 0.221 1.853", "H -1.450 0.333 1.505", "H 2.889 -0.019 1.512", "H 4.117 0.864 1.154", "H 0.633 -1.735 0.476", "H -0.583 -2.060 -0.421"], "saddle 1": ["O 0.712 0.542 -1.339", "Si -0.821 0.000 -1.350", "B -1.189 -1.915 -0.818", "F -0.195 -0.891 1.766", "O -0.136 1.703 2.272", "O 2.156 -0.775 0.457", "O 1.067 2.737 -0.045", "H -0.758 -1.564 0.571", "H -1.713 0.947 -0.583", "H -1.389 0.091 -2.751", "H -2.384 -2.111 -0.980", "H -0.454 -2.679 -1.420", "H -1.084 -2.426 0.365", "H 0.299 2.100 1.484", "H -0.175 0.733 2.072", "H 1.410 -0.900 1.085", "H 1.687 -0.283 -0.284", "H 2.023 2.817 0.088", "H 0.944 1.875 -0.589"], "intermediate 1": ["O 0.985 0.644 -0.387", "Si 0.705 -0.872 -0.035", "B 2.345 -2.692 0.138", "F -2.424 2.561 -0.164", "O -2.882 0.102 0.494", "O -0.765 1.849 -2.111", "O -0.172 2.505 1.250", "H 2.229 -1.419 -0.125", "H -0.078 -1.625 -1.040", "H 0.234 -1.127 1.346", "H 2.834 -3.090 -0.905", "H 3.084 -2.656 1.105", "H 1.251 -3.172 0.378", "H -2.391 -0.033 1.317", "H -2.712 1.059 0.252", "H -0.089 1.389 -1.551", "H -1.431 2.153 -1.443", "H 0.311 1.831 0.707", "H -1.036 2.592 0.774"], "saddle 2": ["O 0.757 0.980 0.235", "Si 0.378 -0.155 -0.804", "B 0.123 0.239 -3.286", "F 0.283 -2.100 1.352", "O -1.786 -0.985 2.418", "O 2.020 -0.411 2.256", "O -1.101 1.733 1.936", "H -0.111 -0.948 -3.132", "H -1.006 -0.666 -0.770", "H 1.410 -1.167 -1.098", "H 1.152 0.456 -3.905", "H 0.393 0.793 -2.142", "H -0.851 0.885 -3.638", "H -0.993 -1.431 1.997", "H -1.621 -0.028 2.284", "H 1.407 -1.158 2.004", "H 1.721 0.264 1.602", "H -0.399 1.484 1.255", "H -1.776 2.215 1.436"], "the products' complex": ["O 0.282 -0.163 1.534", "Si 0.488 -0.222 3.103", "B -0.439 0.183 -2.844", "F -0.626 0.708 3.887", "O 2.096 0.044 -0.439", "O -1.001 1.794 0.188", "O -1.066 -1.842 -0.064", "H -0.266 -1.005 -2.533", "H 1.785 0.339 3.571", "H 0.279 -1.570 3.696", "H -1.424 0.635 -2.240", "H -0.638 0.261 -4.063", "H 0.570 0.842 -2.552", "H 1.520 0.215 -1.207", "H 1.462 -0.031 0.324", "H -1.039 1.414 -0.710", "H -0.531 1.100 0.722", "H -0.874 -1.458 -0.940", "H -0.581 -1.245 0.569"]}, "run_times": ["search by a learned potential (OrbMol-v2) plus a model of solvation, 2 runs (10 to 19 atoms): 170 to 1,100 s each on 16 vCPUs (AMD EPYC, Intel Xeon).", "convergence of saddles, with the descents to their ends, by B3LYP-D4 in C-PCM water, in PySCF, 2 runs (19 atoms): 401 to 735 s each on 4 vCPUs (AMD EPYC, Intel Xeon).", "relaxation of the lowest candidates by B3LYP-D4 in C-PCM water, in PySCF, 8 runs (2 to 19 atoms): 12 to 354 s each on 4 vCPUs (AMD EPYC, Intel Xeon).", "vibrations by B3LYP-D4 in C-PCM water, in PySCF, 5 runs (19 atoms): 189 to 276 s each on 16 vCPUs (AMD EPYC, Intel Xeon).", "search by a learned potential (OrbMol-v2) plus a model of solvation, 4 runs (2 to 9 atoms): 11 to 99 s each on 4 vCPUs (AMD EPYC, Intel Xeon).", "vibrations by B3LYP-D4 in C-PCM water, in PySCF, 5 runs (2 to 10 atoms): 7 to 77 s each on 4 vCPUs (AMD EPYC, Intel Xeon).", "def2-TZVPD single points in PySCF, in four functionals in SMD water, and in ωB97M-V also in C-PCM and a vacuum, 10 runs (2 to 19 atoms): 11 to 304 s each on 4 vCPUs (AMD EPYC, Intel Xeon)."]}